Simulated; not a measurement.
{"material": "amorphous Si₆₄B₂₄Ca₁₂ oxynitride with 33% N", "family": "silicate glasses and oxynitrides", "design": {"base": "Si", "second": "B", "second_percent": 24, "third": "Ca", "third_percent": 12, "fourth": null, "fourth_percent": 0, "nitrogen": 33}, "nominal_atomic_percent": {"B": 9.56, "Ca": 4.78, "N": 19.86, "O": 40.31, "Si": 25.49}, "method": "One cell of this glass, which learned potentials quenched from the melt and DFT then relaxed. One cell's values scatter about the glass's. Springs kept the hot anions from pairing. So fast a quench leaves more disorder than a real glass has, and the composition may really crystallise or unmix. VASP then calculated the cells in r²SCAN+rVV10 at one k-point, without spin. A cell counts as relaxed if no force is over 0.15 eV/Å. A learned potential proposes how the ions follow a strain or a field, and directions in which it slides are pinned. That can leave one cell's modulus a fifth too high. The moduli are Voigt's averages, an upper bound. Neighbours are counted within 1.32 times the cation's usual distance to its three nearest anions, and their means are over the cations. The mean bond length averages each kind of bond's median. The formation energy is from the elements' crystals and molecules, whose runs had their own cutoff and k-meshes, with no correction. The electrons' responses are plain r²SCAN's. The spectrum is of independent electrons on a finer mesh, with the empty bands raised by HSE06's shift. Tauc's line is fitted where α is 30,000 to 200,000 per cm, and no gap is given where it ends well below the cells' lowest transitions. The index is at 633 nm, from ε∞ in a finite field, with that spectrum's dispersion.", "check_against_measurements": {"summary": "Against measurements on dense films and bulk glasses of oxides and oxynitrides, this method's mean error, and its root-mean-square error in a change, were: density 1% low and 5% (45 cases); Young's modulus 18% low and 21% (29 cases); index 1% high and 3% (34 cases); dielectric constant κ 3% low and 37% (76 cases); Tauc gap 13% low and 23% (31 cases, and 1 with no value). Over amorphous materials of all sorts, they were 1% high and 2% for 50 bond lengths, and 1% high and 13% for 53 coordination numbers. No formation energy or thermal conductivity was compared.", "properties": {"density": {"bar": "met", "least_change_taken_as_resolved": "12%"}, "Young's modulus": {"bar": "missed, with an error in a change of 21% (23% among films), against a bar of 11% and 64% for predicting no change", "least_change_taken_as_resolved": "26%"}, "refractive index": {"bar": "missed, with an error in a change of 4.1% among films, against a bar of 3.5% and 19% for predicting no change", "least_change_taken_as_resolved": "7%"}, "dielectric constant κ": {"bar": "missed, with an error in a change of 37% (45% among films), against a bar of 15% and 90% for predicting no change", "least_change_taken_as_resolved": "57%"}, "Tauc gap": {"bar": "missed, with an error in a change of 23%, against a bar of 9% and 39% for predicting no change", "least_change_taken_as_resolved": "26%"}, "mean bond length": {"bar": "missed, with an error in a change of 2.7% among films, against a bar of 2% and 22% for predicting no change", "least_change_taken_as_resolved": "4%"}, "mean coordination number": {"bar": "missed, with an error in a change of 13% (15% among films), against a bar of 10% and 69% for predicting no change", "least_change_taken_as_resolved": "17%"}}}, "caution": "Some of these results are doubtful; see the notes after them.", "atoms_in_the_cell": {"B": 10, "Ca": 5, "N": 20, "O": 42, "Si": 26}, "density_g_per_cm3": 2.512, "youngs_modulus_gpa": 91.764, "mean_coordination": 4.0, "mean_bond_length_angstrom": 1.784, "formation_energy_ev_per_atom": -2.274, "bulk_modulus_gpa": 58.24, "shear_modulus_gpa": 37.079, "failures": [], "structure_from_the_learned_potential": {"cubic_cell_side_angstrom": 10.976, "positions_angstrom": {"B": [[4.598, 10.911, 5.181], [1.153, 7.723, 3.003], [3.011, 1.244, 7.709], [9.002, 3.714, 9.754], [6.387, 2.954, 1.663], [10.427, 0.088, 2.78], [9.463, 8.929, 6.319], [4.634, 6.397, 3.973], [5.467, 6.038, 8.939], [10.95, 10.319, 0.483]], "Ca": [[7.392, 0.171, 1.919], [5.227, 10.805, 9.791], [7.119, 5.379, 0.401], [0.878, 6.458, 6.895], [9.749, 3.216, 1.806]], "N": [[9.622, 2.459, 10.457], [10.022, 10.175, 1.622], [6.626, 9.418, 8.404], [5.748, 1.913, 2.373], [4.443, 7.764, 4.482], [6.457, 9.19, 0.157], [2.799, 2.59, 7.479], [9.217, 10.089, 6.973], [3.306, 10.339, 4.784], [10.674, 7.805, 2.962], [3.149, 10.951, 7.943], [9.794, 7.849, 5.715], [9.488, 1.092, 3.103], [0.999, 4.007, 6.117], [2.488, 8.352, 6.631], [0.406, 8.983, 0.192], [3.641, 5.785, 3.065], [9.229, 5.036, 10.102], [6.722, 6.973, 1.969], [7.945, 3.054, 8.975]], "O": [[1.86, 5.125, 8.817], [9.885, 3.462, 4.231], [8.374, 7.67, 9.468], [5.643, 3.642, 0.503], [7.029, 1.185, 10.937], [7.148, 8.018, 4.492], [8.528, 0.287, 9.087], [1.756, 7.237, 1.875], [4.155, 6.054, 8.638], [0.986, 9.461, 8.611], [10.837, 1.112, 8.279], [5.67, 10.052, 5.32], [3.519, 3.707, 9.88], [4.26, 7.954, 1.363], [9.514, 7.191, 0.675], [7.618, 1.976, 4.809], [3.356, 3.241, 2.15], [5.43, 2.359, 9.07], [8.62, 6.115, 3.78], [5.851, 5.772, 4.202], [6.232, 3.151, 6.695], [5.994, 6.978, 9.758], [3.096, 0.749, 2.61], [2.356, 7.605, 9.709], [3.403, 3.791, 4.855], [7.6, 3.545, 1.782], [1.193, 2.724, 9.737], [1.809, 8.136, 4.09], [10.966, 5.878, 4.744], [9.975, 1.434, 5.865], [4.949, 1.255, 5.398], [10.867, 7.112, 9.255], [4.093, 1.512, 0.273], [0.745, 10.891, 3.346], [7.004, 0.723, 7.04], [3.222, 5.798, 0.282], [0.389, 0.482, 10.847], [6.229, 4.963, 8.608], [1.972, 1.689, 4.931], [0.873, 10.602, 6.397], [1.273, 4.167, 3.317], [5.875, 9.462, 2.761]], "Si": [[4.134, 1.81, 1.971], [6.454, 1.739, 5.911], [9.496, 6.67, 10.073], [7.745, 10.494, 7.857], [6.918, 8.4, 9.698], [5.775, 8.826, 4.29], [6.465, 3.401, 8.262], [2.304, 3.022, 5.825], [4.704, 2.81, 10.471], [10.494, 0.335, 6.908], [2.928, 6.105, 9.687], [9.899, 7.008, 4.271], [8.158, 1.617, 9.921], [3.026, 8.605, 5.064], [2.195, 0.421, 3.935], [1.985, 9.783, 7.339], [0.279, 4.285, 4.654], [5.876, 8.337, 1.479], [9.234, 1.939, 4.528], [0.001, 1.647, 9.789], [2.952, 4.238, 3.343], [10.288, 8.42, 1.427], [3.28, 6.711, 1.645], [7.1, 6.645, 3.551], [0.916, 8.322, 9.72], [2.268, 3.526, 8.878]]}}, "structure_relaxed_by_dft": {"cubic_cell_side_angstrom": 10.959, "positions_angstrom": {"B": [[4.618, 10.914, 5.174], [1.161, 7.711, 3.004], [2.993, 1.219, 7.698], [9.026, 3.656, 9.861], [6.364, 2.988, 1.668], [10.421, 0.127, 2.766], [9.454, 8.917, 6.3], [4.661, 6.391, 3.95], [5.353, 6.031, 8.888], [0.025, 10.287, 0.478]], "Ca": [[7.39, 0.216, 1.926], [5.257, 10.792, 9.749], [7.032, 5.391, 0.305], [0.884, 6.446, 6.853], [9.73, 3.431, 1.752]], "N": [[9.604, 2.354, 10.507], [10.031, 10.185, 1.604], [6.685, 9.339, 8.35], [5.746, 1.938, 2.372], [4.477, 7.755, 4.474], [6.435, 9.166, 0.121], [2.785, 2.567, 7.465], [9.207, 10.101, 6.913], [3.329, 10.331, 4.794], [10.669, 7.846, 2.986], [3.136, 10.911, 7.958], [9.793, 7.792, 5.767], [9.479, 1.124, 3.087], [1.034, 4.029, 6.088], [2.497, 8.33, 6.616], [0.436, 8.941, 0.2], [3.671, 5.778, 3.031], [9.326, 4.925, 10.354], [6.679, 6.959, 1.929], [7.949, 3.079, 9.035]], "O": [[1.766, 5.073, 8.814], [9.878, 3.5, 4.209], [8.143, 7.311, 9.557], [5.595, 3.656, 0.506], [6.972, 1.17, 10.903], [7.183, 8.019, 4.421], [8.512, 0.266, 9.075], [1.728, 7.186, 1.868], [4.057, 5.888, 8.536], [0.922, 9.401, 8.56], [10.809, 1.103, 8.267], [5.711, 10.068, 5.278], [3.465, 3.669, 9.879], [4.222, 7.973, 1.355], [9.472, 7.233, 0.714], [7.628, 1.999, 4.829], [3.336, 3.218, 2.134], [5.427, 2.39, 9.057], [8.639, 6.11, 3.726], [5.882, 5.757, 4.177], [6.273, 3.201, 6.722], [5.693, 7.08, 9.663], [3.118, 0.722, 2.608], [2.294, 7.536, 9.612], [3.435, 3.802, 4.842], [7.571, 3.601, 1.759], [1.157, 2.704, 9.734], [1.855, 8.115, 4.07], [0.016, 5.894, 4.706], [9.999, 1.477, 5.844], [4.956, 1.282, 5.424], [10.742, 7.098, 9.267], [4.092, 1.487, 0.271], [0.752, 10.892, 3.345], [6.981, 0.751, 7.075], [3.215, 5.797, 0.251], [0.488, 0.434, 10.805], [6.241, 5.005, 8.703], [2.0, 1.701, 4.906], [0.888, 10.587, 6.374], [1.295, 4.187, 3.293], [5.875, 9.465, 2.729]], "Si": [[4.134, 1.795, 1.966], [6.461, 1.778, 5.933], [9.453, 6.576, 10.159], [7.747, 10.47, 7.826], [6.835, 8.323, 9.66], [5.8, 8.826, 4.261], [6.48, 3.441, 8.298], [2.33, 3.026, 5.808], [4.677, 2.801, 10.458], [10.494, 0.352, 6.874], [2.869, 6.039, 9.638], [9.888, 7.023, 4.272], [8.138, 1.585, 9.919], [3.055, 8.592, 5.058], [2.209, 0.413, 3.934], [1.979, 9.749, 7.335], [0.303, 4.303, 4.629], [5.847, 8.336, 1.45], [9.238, 1.976, 4.508], [0.003, 1.594, 9.797], [2.974, 4.238, 3.325], [10.285, 8.438, 1.443], [3.269, 6.704, 1.624], [7.113, 6.626, 3.496], [0.865, 8.277, 9.688], [2.226, 3.486, 8.856]]}}, "notes_on_the_results": {"known_limit": "Over the 6 cells of amorphous Si₆₄B₂₄Ca₁₂ oxynitride with 33% N, 12 of the 58 B atoms have only two neighbours. The learned potential's fast quench often leaves such atoms, so boron's coordination here, and the properties that depend on it, needn't be a real glass's."}, "run_times": ["melt and quench on the learned potential PET-MAD-S 1.6 (with VASP's single points, to correct its pressure), 6 runs (98 to 103 atoms): 3,402 to 5,025 s each on 4 vCPUs (Intel Xeon).", "r²SCAN+rVV10 relaxation in VASP, 6 runs (98 to 103 atoms): 235 to 586 s each on 16 vCPUs (AMD EPYC, Intel Xeon).", "r²SCAN response to a field in VASP, 4 runs (98 to 101 atoms): 645 to 1,415 s each on 16 vCPUs (AMD EPYC, Intel Xeon).", "r²SCAN response to a field in VASP (again, by damped steps, as the Born charges had missed their sum rule) (100 atoms): 1,107 s on 16 vCPUs (AMD EPYC).", "r²SCAN+rVV10 force constants in VASP, 4 runs (98 to 101 atoms): 342 to 637 s each on 16 vCPUs (AMD EPYC, Intel Xeon).", "r²SCAN+rVV10 elastic constants in VASP, 6 runs (98 to 103 atoms): 366 to 1,082 s each on 16 vCPUs (AMD EPYC, Intel Xeon).", "HSE06 levels in VASP, 4 runs (98 to 101 atoms): 55 to 154 s each on 16 vCPUs (AMD EPYC).", "r²SCAN optical spectrum in VASP, 4 runs (98 to 101 atoms): 288 to 337 s each on 16 vCPUs (AMD EPYC, Intel Xeon)."]}